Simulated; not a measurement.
{"step": "SiH3N(C(CH3)(NCH3))(CH3)* → Me-amd* + SiH3*", "abbreviations": {"Me-amd": "N,N'-dimethylacetamidinate, C4H9N2"}, "face": "Ir(111)", "about": "Part of a network of reactions for the thermal atomic layer deposition of Ir on itself. The slab was cut from the crystal at rev-vdW-DF2's lattice (a = 3.859 Å), and is 11.1 Å thick, with its lowest 67% of atoms held. In rev-vdW-DF2's tests of this slab with Cl, CO and an adatom, a finer k-mesh than the energies' moved an energy of adsorption by up to 0.02 eV (1.0%), a wider cell (where the site was the same) by 0.05 eV (2.3%), and more held layers by 0.06 eV (2.9%), where the percentages are of those energies' mean size.", "method": "Plane-wave PAW DFT in our DFT code. rev-vdW-DF2 made the structures and vibrations, from starts that learned potentials proposed, and r²SCAN+rVV10, optB88-vdW and RPBE are single points on those structures. optB88-vdW is close kin to rev-vdW-DF2, so their agreement shows little, and RPBE has no dispersion, so it binds large fragments too weakly. A star marks what is adsorbed. Each fragment is alone in its cell on a clean face, where a film that grows is crowded and rough. Energies are electronic, with no zero-point energy unless they say so. The slab is Ir96, with its lowest 64 atoms held, in a cell of 1.03 nm² by 32.5 Å, with a dipole correction. Its k-mesh is 2×2 shifted for structures and 3×3 shifted for energies, which are extrapolated from a Gaussian smearing of 0.2 eV. Each energy had a search for lower electronic states. rev-vdW-DF2's also tested for a magnet, and the other methods have spin only where it found one. Wavenumbers are with the slab held still, so by the reduced mass the stretch of a bond to one of its atoms is too low, by up to about half where that atom is much the lighter. Reactants and products are each at their lowest found, and apart, from runs that aren't among those timed here. For a metal complex that any cycle doses, a whole silane, H2, O2, O3 and N2O, that is only among the forms in which it lands from the gas. Free molecules and solids were relaxed in rev-vdW-DF2 too, in cells and meshes of their own, and each method has one cutoff for them and the slab. Atoms count as bonded within 1.22 times the sum of their covalent radii plus 0.1 Å, and hollows of different stacking aren't told apart.", "search": "The learned potential PET-MAD began 36 scans and 80 guesses with the bonds half made, and refined the lowest. Another learned potential climbed from 32 copies of the lowest tops. DFT tried 4 of the lowest paths, and a lower one may exist. Moves between sites and conformers are taken to be faster than the step. One calculator jumped between all these structures, which is the likely cause of any warning on its trajectory's energy.", "known_errors": ["Against 15 barriers of small molecules on Ru, Rh, Ir and NiAl, derived from measurements (three are those of functionals that match molecular beams, one of them RPBE), the mean absolute error was 0.41 eV (46% of the mean size) in rev-vdW-DF2, 0.50 (55%) in r²SCAN+rVV10, 0.35 (39%) in optB88-vdW and 0.16 (18%) in RPBE. On average rev-vdW-DF2 put the 7 from the gas 0.56 eV (77%) too low, the 5 splittings on the surface 0.29 eV (31%) too low and the 3 recombinations 0.28 eV (22%) too high. In rev-vdW-DF2, 29 differences between them of over 0.2 eV (0.87 on average) were 58% off, and 86% had the right sign. So rev-vdW-DF2 missed our pass mark (0.2 eV and 25%, with differences under 50% off and 85% right in sign). RPBE met it. Trends between faces are barely tested. No measured case had a halogen, a precursor or a large ligand, or was on Mo or a silicide.", "A random 162 steps were searched again on PET-MAD alone, about three times as hard and from another seed. In rev-vdW-DF2 its top was over 0.1 eV lower (about 14% of a typical barrier) in 24, and that much higher in 11. Only 10 of the lower ones were converged saddles that lead to the products, and those were at most 0.5 eV lower.", "As a test of the program alone, VASP made r²SCAN+rVV10 single points on the same structures for 1099 steps of smaller fragments without spin. Its barriers differed from our DFT code's by a mean 0.004 eV (0.6% of their mean size), and by at most 0.03."], "outcome": "On the lowest proposed path DFT couldn't converge this step's saddle, so the barrier is only an estimate, which may be too high or too low. The top is no stationary point: DFT relaxed it with its reacting coordinates held where PET-MAD's path was highest, and with springs on any other bond within the adsorbate that was about to part. ", "in_rev-vdW-DF2": {"apart": {"Me-amd*": "N to 1 Ir (×2)", "SiH3*": "Si to 1 Ir"}, "at_the_top": {"bonds_to_the_slab_Å": "none, and the nearest contact is 2.46 Å", "own_bonds_Å": {"C1–N5": 1.45, "N5–C6": 1.29, "C6–C7": 1.5, "C6–N11": 1.38, "N11–C12": 1.43, "N11–Si16": 1.8, "Si16–H17": 1.49, "Si16–H18": 1.49, "Si16–H19": 1.5}, "bader_charge_e": 0.13, "bader_charges_e": {"C1": 0.36, "N5": -1.14, "C6": 1.03, "C7": -0.0, "N11": -1.41, "C12": 0.35, "Si16": 2.74}, "work_function_eV": {"clean": 5.75, "with_it": 5.4}, "largest_move_of_a_slab_atom_Å": 0.01, "wavenumbers_cm-1": "34i 17 27 31 49 55 64 115 124 136 187 229 271 316 328 330 417 530 533 638 663 680 818 893 929 949 953 1005 1046 1066 1087 1115 1133 1226 1300 1334 1369 1383 1389 1400 1412 1418 1437 1457 1606 2124 2182 2194 2587 2853 2882 2901 2947 2964 3008 3026 3055", "structure_Å": "C1 0.00 0.00 6.40; H2 -0.79 0.73 6.15; H3 0.95 0.38 5.99; H4 0.08 -0.02 7.49; N5 -0.35 -1.32 5.92; C6 -0.15 -1.70 4.70; C7 0.42 -0.90 3.57; H8 0.56 0.15 3.84; H9 1.38 -1.31 3.24; H10 -0.26 -0.93 2.69; N11 -0.53 -3.01 4.48; C12 -0.43 -3.64 3.20; H13 -0.63 -4.71 3.29; H14 -1.16 -3.23 2.44; H15 0.57 -3.51 2.74; Si16 -1.15 -3.76 5.99; H17 -0.12 -3.88 7.05; H18 -2.42 -3.16 6.48; H19 -1.46 -5.14 5.49"}}, "notes": ["SiH3N(C(CH3)(NCH3))(CH3)* has no energy, as it relaxed to [CH3][N]1[SiH]2[N]([CH3])[C]12[CH3]* + 2 H*."], "doubts": ["Some of these results are doubtful; see the notes after them."], "notes_on_the_results": {"doubts": ["On PET-MAD the molecule broke as it landed in 111 of 112 tries, so it probably also has a faster way to split than this one."]}, "run_times": ["a search for a fragment's poses with the learned potential PET-MAD (115 atoms): 2,936 s on 16 vCPUs (Intel Xeon).", "a search for a step's saddles with the learned potential PET-MAD (115 atoms): 5,695 s on 16 vCPUs (AMD EPYC).", "rev-vdW-DF2 search for a saddle and its ends in our DFT code, with the learned potential PET-MAD choosing the steps (115 atoms): 2,238 s on 16 vCPUs (AMD EPYC).", "rev-vdW-DF2 relaxation of a slab in our DFT code (96 atoms): 58 s on 16 vCPUs (AMD EPYC).", "rev-vdW-DF2 single point on a slab in our DFT code, with a search for lower electronic states, 3 runs (96 to 115 atoms): 35 to 2,144 s each on 16 vCPUs (AMD EPYC, Intel Xeon).", "r²SCAN+rVV10 single point on a slab in our DFT code, with a search for lower electronic states, 2 runs (96 to 115 atoms): 256 to 644 s each on 16 vCPUs (AMD EPYC, Intel Xeon).", "optB88-vdW single point on a slab in our DFT code, with a search for lower electronic states, 2 runs (96 to 115 atoms): 82 to 99 s each on 16 vCPUs (AMD EPYC).", "RPBE single point on a slab in our DFT code, with a search for lower electronic states, 2 runs (96 to 115 atoms): 69 to 85 s each on 16 vCPUs (AMD EPYC).", "searches for saddles and their ends with a learned potential, and not DFT (115 atoms): 10 s on one shared H100.", "rev-vdW-DF2 force constants of an adsorbate by finite differences in our DFT code, 4 runs (115 atoms): 882 to 3,813 s each on 16 vCPUs (AMD EPYC, Intel Xeon)."]}